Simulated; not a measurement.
{"material": "amorphous Hf₇₇Ti₂₃ oxide", "nominal_atomic_percent": {"Hf": 25.67, "O": 66.67, "Ti": 7.67}, "how_its_cells_were_made": "The learned potential PET-MAD-S 1.6 cooled 6 melts of about 102 atoms (starting temperature 4100 to 4400 K) at 91 to 97 K/ps, with its pressure corrected to DFT's, to 45% of their starting temperature, and then to 300 K in a few ps. VASP, in r²SCAN+rVV10 without spin, then relaxed each glass's atoms and volume at 0 K. Springs kept the hot anions from pairing. So fast a quench leaves more disorder than a real glass has, and the composition may really crystallise or unmix.", "cell": "Number 3 of 6. One cell's values scatter about the glass's.", "atoms_in_the_cell": {"Hf": 26, "O": 66, "Ti": 7}, "structure": {"method": "A learned potential's quench, last relaxed in r²SCAN+rVV10 by our DFT code.", "cubic_cell_side_angstrom": 10.548, "positions_angstrom": {"Hf": [[5.95, 4.8, 0.29], [0.25, 1.59, 0.92], [7.58, 7.4, 1.88], [9.17, 10.23, 3.64], [1.48, 1.23, 4.13], [0.72, 4.5, 6.0], [7.64, 2.65, 2.45], [9.53, 2.13, 6.88], [1.94, 1.96, 7.99], [3.0, 8.37, 3.56], [4.26, 10.28, 5.57], [7.46, 4.32, 7.8], [3.83, 7.23, 0.48], [2.86, 10.47, 0.13], [0.53, 8.03, 1.41], [5.52, 6.67, 5.44], [7.81, 9.42, 6.41], [8.36, 5.13, 4.63], [7.54, 7.44, 8.74], [3.46, 5.19, 8.12], [0.35, 8.05, 5.36], [5.48, 1.88, 8.38], [4.15, 3.04, 5.58], [4.1, 2.17, 2.34], [6.2, 9.98, 0.57], [0.08, 9.75, 9.03]], "O": [[8.93, 6.08, 8.2], [1.45, 1.35, 9.88], [8.9, 8.61, 5.02], [2.36, 8.37, 5.6], [2.71, 1.22, 6.03], [2.88, 2.9, 3.93], [9.25, 8.9, 2.17], [7.63, 0.96, 3.51], [4.74, 8.36, 4.64], [0.5, 3.25, 7.66], [1.9, 6.36, 0.84], [7.22, 1.15, 1.05], [3.76, 1.29, 8.99], [10.28, 1.16, 2.83], [6.96, 5.38, 6.14], [5.04, 3.83, 7.5], [8.99, 2.82, 0.82], [6.31, 10.23, 5.42], [5.13, 1.78, 4.06], [8.72, 9.12, 8.15], [1.39, 5.77, 7.52], [6.5, 3.2, 9.59], [9.44, 0.62, 10.04], [7.87, 5.32, 0.7], [3.12, 10.39, 3.83], [6.74, 0.52, 9.16], [1.81, 5.29, 4.43], [0.12, 5.16, 10.06], [3.01, 7.11, 9.03], [10.07, 6.16, 5.25], [9.03, 4.19, 2.94], [4.1, 9.39, 7.31], [0.29, 0.69, 7.59], [6.46, 5.76, 8.95], [9.14, 4.1, 6.3], [3.69, 6.63, 2.73], [6.54, 9.05, 2.26], [7.16, 6.53, 3.74], [4.54, 9.03, 10.36], [8.8, 2.92, 8.69], [7.41, 8.34, 10.48], [2.12, 9.54, 8.95], [5.71, 6.65, 1.11], [8.63, 0.65, 5.71], [7.23, 3.28, 4.43], [0.41, 10.1, 4.7], [7.3, 2.38, 6.9], [4.58, 0.71, 1.06], [2.7, 8.75, 1.49], [4.06, 6.56, 6.76], [1.04, 7.86, 3.4], [4.1, 5.27, 10.16], [0.73, 3.61, 1.32], [0.35, 2.55, 5.19], [2.4, 3.75, 9.29], [2.67, 3.79, 6.67], [0.58, 8.2, 7.44], [9.7, 6.51, 1.82], [5.14, 1.46, 6.44], [0.73, 9.95, 0.62], [10.41, 7.83, 9.94], [4.61, 4.86, 4.63], [5.85, 3.39, 1.81], [3.3, 4.0, 1.71], [2.19, 1.31, 1.88], [6.63, 7.87, 6.95]], "Ti": [[2.0, 4.55, 0.34], [3.18, 4.99, 3.39], [8.05, 1.77, 9.98], [0.11, 6.42, 8.74], [6.84, 1.59, 5.19], [2.73, 8.28, 7.59], [9.62, 4.8, 1.17]]}}, "density": {"method": "The volume that VASP's r²SCAN+rVV10 gave after the learned potential's quench.", "known_error": "It was 4% from the measured density (root mean square) in 45 oxide glasses and dense films.", "g_per_cm3": 8.53}, "thermal_conductivity": {"method": "Calculated by the harmonic theory of Allen and Feldman, in r²SCAN+rVV10 without spin, by our plane-wave PAW DFT code. That relaxed the cell's atoms again at its volume, to 0.003 eV/Å, and found its force constants by perturbation theory, at 500 eV and Γ. They were interpolated to 4×4×4 wavevectors, with the long-ranged forces of the Born charges. A mode's diffusivity sums its couplings to the others by the heat flux, and we gave that sum's delta function a Gaussian's standard deviation of 1.2 meV, which is four spacings of the lower half of the modes. The modes have Bose–Einstein statistics, and the structure is frozen at every temperature. Anharmonicity, the long free paths of sound waves, any electrons' heat and a film's interfaces are left out.", "known_error": "It usually reads low, and it failed its check on films. For about 55 bulk oxide glasses at room temperature, it gave a median 0.8 of the measured value, and 0.65 to 1.1 for eight in ten. About a quarter of those were measured as diffusivities, which we multiplied by our own heat capacities. For 19 oxide and nitride films the median was 0.8 too, but that range was 0.5 to 1.6, and it predicted the changes between one laboratory's films no better than assuming none. In–Zn and In–Ga–Zn oxides read 0.45 to 0.75, and no oxide of Hf or Zr could be checked. Other temperatures are nearly unchecked, and the cold values can be much lower still, as Si₃N₄'s was at 100 K.", "at_300_k_w_per_m_k": 0.873, "along_x_y_and_z_at_300_k_w_per_m_k": [0.875, 0.889, 0.856], "by_temperature_w_per_m_k": {"100 K": 0.402, "150 K": 0.571, "200 K": 0.704, "250 K": 0.802, "300 K": 0.873, "400 K": 0.963, "500 K": 1.01, "600 K": 1.04}}, "dielectric_response": {"method": "Perturbation theory in r²SCAN+rVV10 by our DFT code, on a shifted 2×2×2 mesh, with the ions' part from the harmonic modes at Γ. One soft mode can dominate that part in a cell.", "known_error": "These weren't themselves checked against measurements. In 356 oxide cells both constants were a median 2% above those of a method in VASP, whose static constant erred by about 25% against measured oxides. That one was 1.6 to 1.8 times too high for five of nine films with much La or Zr, and only 0.4 to 0.6 of the four highest measured constants, those of Nb₂O₅, SrTa₂O₆, LaLuO₃ and a bismuth borate.", "electronic_dielectric_constant": 4.69, "static_dielectric_constant": 20.8, "mean_born_charges_e": {"Hf": 5.12, "O": -2.54, "Ti": 4.89}}, "run_times": ["r²SCAN+rVV10 relaxation, perturbation theory with a field and Allen–Feldman sums in our DFT code (99 atoms): 739 s on 16 vCPUs (AMD EPYC)."]}